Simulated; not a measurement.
{"formula": "CdO", "space_group": "Fm-3m", "property": "sound speeds, the Debye temperature, and rough estimates of the thermal conductivity", "method": {"name": "Christoffel's equation for sound, starting from the crystal as relaxed in r²SCAN", "program": "dft", "run_in": "r²SCAN", "by_quantity": ["Debye temperature, longitudinal speed of sound, transverse speed of sound: r²SCAN, from the elastic constants"], "in_general": "The elastic constants, from strained cells in the ground state's own method, give the speeds and the Debye temperature. Cahill's model gives the conductivity of a glass, and Slack's formula a rough one for the crystal, with no scattering calculated and the anharmonicity guessed from Poisson's ratio. In our test on 51 measured crystals, with r²SCAN's elastic constants, Slack's was typically off by a factor of 2.6, either way. The ground state's own program gives the stresses. Our own scripts fit the elastic constants to them, and apply the published formulas."}, "values": {"longitudinal_sound_speed_of_a_polycrystal_in_km/s": 5.19, "shear_sound_speed_of_a_polycrystal_in_km/s": 2.56, "Debye_mean_of_the_sound_speeds_in_km/s": 2.87, "highest_sound_speed_in_any_direction_in_km/s": 5.21, "lowest_sound_speed_in_any_direction_in_km/s": 2.53, "acoustic_impedance_of_a_polycrystal_in_MRayl": 42.5, "Debye_temperature_from_the_elastic_constants_in_K": 363, "least_lattice_thermal_conductivity_at_300_K_by_Cahill's_model_in_W/(m_K)": 0.92, "lattice_thermal_conductivity_at_300_K_by_Slack's_formula_in_W/(m_K)": null}, "structure": {"cell": {"a": 4.706}, "sites": [["Cd", "4a", 0, 0, 0], ["O", "4b", 0.5, 0.5, 0.5]], "relaxed_in": "r²SCAN", "starting_structure": "a measured one from the Crystallography Open Database"}, "notes_on_the_results": {"notes": ["Sound, from the elastic constants by the DFT code's r²SCAN: in a polycrystal 5.19 km/s lengthwise and 2.56 in shear, from a bulk modulus of 149 GPa, a shear modulus of 53.5 GPa and a density of 8.18 g/cm³. Its acoustic impedance is 42.5 MRayl.", "The three waves' speeds in km/s are 5.21, 2.53 and 2.53 along a. Over all directions they range from 2.53 to 5.21.", "Debye temperature: 363 K, from a mean speed of 2.87 km/s, which is over the single crystal's directions and weights the slowest waves most.", "Cahill's model gives 0.92 W/(m K) at 300 K for the conductivity that its lattice would have as a glass, which is roughly the least that it could have.", "In r²SCAN it is a metal, whose electrons carry and scatter heat, so Slack's estimate is left out."]}, "run_times": {"this_calculation": ["r²SCAN relaxation in a fixed cell for the elastic constants, 2 runs (2 atoms, 25×25×25 k-mesh, 1 step): 13 to 23 s each on 16 vCPUs (Intel Xeon)."]}}